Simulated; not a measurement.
{"formula": "ReSi2O3(PO4)3", "space_group": "P-1", "property": "relaxed structure and formation energy", "method": {"name": "r²SCAN", "program": "dft", "known_error": "On oxides and halides in our tests, it missed measured formation enthalpies by 0.07 eV per atom and volumes by 1% on average. Its competing phases and elements may have used any of our builds. Put on one zero, their energies agreed within 0.13 meV per atom in nine of ten, but about one magnetic run in fifty ended in another state."}, "notes": ["A learned potential took the relaxation's first steps, and DFT finished it. No distortion of lower symmetry was looked for, except any that an order of spins or orbitals brings, so the crystal may be unstable against one.", "The values with spin–orbit coupling rest on a further run, with no atom moved. All the others leave it out.", "The hull is built from a list of measured and predicted phases of these elements, in the same method. Most of those were relaxed by a learned potential and then loosely by DFT, which in a few left the potential's cell as it was.", "In our tests the cohesive energies of 22 transition metals missed by 0.4 eV per atom on average, and a compound carries its elements' errors in proportion.", "A label such as Si1 counts that element's sites, in the structure's order.", "Our list of phases has no other structure of this formula, so none was compared.", "The gap in r²SCAN is typically 20 to 30% too narrow, by our tests."], "values": {"formation_energy_eV_per_atom": -2.365, "energy_above_hull_meV_per_atom": 0, "cohesive_energy_eV_per_atom": 5.68, "band_gap_eV": 2.62, "gap_is_direct": false, "least_direct_gap_eV": 2.64, "density_g_per_cm3": 3.4, "volume_Å3_per_atom": 13.39, "magnetic_order": "none", "formation_energy_with_spin_orbit_eV_per_atom": -2.361, "band_gap_with_spin_orbit_eV": 2.54, "least_direct_gap_with_spin_orbit_eV": 2.56, "dimensions_of_bonding": 3, "is_polar": false, "nearest_neighbours_Å": {"P–O": 1.5, "Si–O": 1.59, "Re–O": 1.69}, "neighbours": {"Re": "6 O at 1.69 to 2.09 Å [ReO₆ octahedron, uneven bonds, angles 80 to 102°]", "Si1": "6 O at 1.74 to 1.80 Å [SiO₆ octahedron]", "Si2": "4 O (1 at 1.59, 2 at 1.62 and 1 at 1.63 Å) [SiO₄ tetrahedron]", "P1, P2 and P3": "4 O at 1.50 to 1.58 Å", "O1": "2 Re at 1.86 Å (180° apart)", "O2": "2 Si at 1.59 Å (180° apart)", "O3, O4, O6, O8, O10, O11, O12, O13 and O16": "1 P at 1.50 to 1.58 Å and 1 Si at 1.62 to 1.80 Å (P–O–Si 132 to 153°)", "O5, O7 and O15": "1 P at 1.50 to 1.53 Å and 1 Re at 1.96 to 2.09 Å (P–O–Re 148 to 151°)", "O9 and O14": "1 Re at 1.69 Å"}, "shortest_distances_of_other_pairs_Å": {"Si–Si": 3.18, "Re–Re": 3.71}, "lowest_mixture_of_other_formulas": [{"formula": "Si5O(PO4)6", "space_group": "R-3", "share_of_atoms": 0.429, "formation_energy_eV_per_atom": -2.603, "structure_is_from": "the Materials Project"}, {"formula": "SiP2O7", "space_group": "P2_1/c", "share_of_atoms": 0.357, "formation_energy_eV_per_atom": -2.508, "structure_is_from": "the Materials Project"}, {"formula": "Re2O7", "space_group": "P2_12_12_1", "share_of_atoms": 0.214, "formation_energy_eV_per_atom": -1.64, "structure_is_from": "the Materials Project"}], "energy_above_that_mixture_meV_per_atom": -3}, "structure": {"cell": {"a": 7.896, "b": 7.896, "c": 10.906, "alpha": 73.05, "beta": 84.97, "gamma": 60.1}, "sites": [["Re", "2i", 0.2294, 0.9707, 0.9245], ["Si", "2i", 0.1615, 0.179, 0.4735], ["Si", "2i", 0.4841, 0.5685, 0.3472], ["P", "2i", 0.0847, 0.6218, 0.3272], ["P", "2i", 0.1646, 0.8175, 0.674], ["P", "2i", 0.4768, 0.0685, 0.6715], ["O", "1a", 0, 0, 0], ["O", "1h", 0.5, 0.5, 0.5], ["O", "2i", 0.0283, 0.1432, 0.3748], ["O", "2i", 0.0391, 0.7362, 0.4285], ["O", "2i", 0.0439, 0.2517, 0.7953], ["O", "2i", 0.0749, 0.4279, 0.3772], ["O", "2i", 0.1374, 0.8744, 0.7973], ["O", "2i", 0.2561, 0.9219, 0.572], ["O", "2i", 0.2798, 0.0983, 0.0021], ["O", "2i", 0.3009, 0.5665, 0.2933], ["O", "2i", 0.3029, 0.2157, 0.5735], ["O", "2i", 0.3164, 0.5824, 0.7061], ["O", "2i", 0.3596, 0.097, 0.3767], ["O", "2i", 0.3773, 0.726, 0.009], ["O", "2i", 0.4221, 0.9636, 0.7968], ["O", "2i", 0.4506, 0.7988, 0.2925]], "relaxed_in": "r²SCAN", "before_relaxation": {"source": "a calculated one from the Materials Project", "space_group": "P-1", "cell": {"a": 7.885, "b": 7.885, "c": 10.872, "alpha": 73.06, "beta": 85.16, "gamma": 60.11}, "sites": [["Re", "2i", 0.2318, 0.9692, 0.9259], ["Si", "2i", 0.1614, 0.1789, 0.4737], ["Si", "2i", 0.4831, 0.5691, 0.3467], ["P", "2i", 0.0836, 0.622, 0.3267], ["P", "2i", 0.1654, 0.8167, 0.6745], ["P", "2i", 0.4783, 0.0675, 0.6722], ["O", "1a", 0, 0, 0], ["O", "1h", 0.5, 0.5, 0.5], ["O", "2i", 0.0269, 0.1444, 0.3748], ["O", "2i", 0.0382, 0.7368, 0.4277], ["O", "2i", 0.0459, 0.2526, 0.7959], ["O", "2i", 0.0752, 0.4279, 0.3777], ["O", "2i", 0.1383, 0.8735, 0.7978], ["O", "2i", 0.2562, 0.9214, 0.5724], ["O", "2i", 0.283, 0.0977, 0.0049], ["O", "2i", 0.299, 0.5678, 0.2927], ["O", "2i", 0.3038, 0.2145, 0.5742], ["O", "2i", 0.3175, 0.5822, 0.7065], ["O", "2i", 0.3587, 0.0966, 0.3767], ["O", "2i", 0.3809, 0.7218, 0.0122], ["O", "2i", 0.4251, 0.9614, 0.7974], ["O", "2i", 0.4499, 0.7995, 0.2919]]}}, "notes_on_the_results": {"notes": ["Through its 6 O, Re shares corners with 1 Re (Re–O–Re 180°) and 3 P. Through its 6 O, Si1 shares corners with 6 P. Through its 4 O, Si2 shares corners with 1 Si (Si–O–Si 180°) and 3 P. Through its 4 O, each P shares corners with 1 Re and 3 Si.", "The formation energy is relative to hcp Re, diamond Si, black P (measured enthalpies usually start from red P or else from white P, which lies higher) and O₂ molecules.", "The relaxed crystal is itself among the listed phases, one from the Materials Project, and the Materials Project or the COD lists a sample in its space group.", "No moments survive from a start with parallel spins.", "The band gap is indirect, from the zone-boundary point k = (0, 0, 0.5) to the zone-boundary point k = (0, 0.5, 0.5). The least direct gap lies at the zone-boundary point k = (0, 0, 0.5). Here k is in the reciprocal axes of the conventional cell."]}, "run_times": {"relaxation_and_ground_state": ["The learned potential PET-MAD, first guess at the structure, which DFT may not use (42 atoms): 23 s on 4 vCPUs (AMD EPYC).", "r²SCAN single point, 3 runs (42 atoms): from 13 s (12 k-points) to 33 s (75 k-points) on 16 vCPUs (AMD EPYC), summing to 68 s.", "r²SCAN relaxation (42 atoms, 18 k-points, 6 steps): 20 s on 16 vCPUs (AMD EPYC).", "r²SCAN single point with band energies, 2 runs (42 atoms, 18 k-points): 14 s (bands at 14 k-points) and 30 s (bands at 88 k-points) on 16 vCPUs (AMD EPYC).", "r²SCAN+SOC single point with band energies (42 atoms, 12 k-points, bands at 12 k-points): 39 s on 16 vCPUs (AMD EPYC).", "Together these used 47 vCPU-minutes."]}}